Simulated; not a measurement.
{"formula": "Rb2TcCl4F2", "space_group": "C2/m", "property": "effective masses", "method": {"name": "r²SCAN+rVV10 without spin–orbit coupling or phonons, as the bare bands' conductivity masses, averaged over each edge's carriers at 300 K", "program": "The DFT code and BoltzTraP2 26.3.1"}, "notes": ["A carrier's mass is the harmonic mean over directions.", "The distance to the next band is the least at one k-point, among the states within 0.1 eV of the edge.", "The masses are averaged over magnetic domains.", "The moments are held in their order, which a real crystal may have lost at 300 K. Another order, even of nearly the same energy, can halve or double a heavy mass.", "Values are capped at 50 mₑ. A heavier mass is only rough, and the interpolation's noise can make it far too light.", "The remaining notes are on the crystal's structure and ground state.", "Without a U, the gap in r²SCAN+rVV10 of a compound with moments on an open d shell can be several times too narrow.", "r²SCAN+rVV10 can choose the wrong magnetic order, or give one to a crystal that really has none."], "caution": "Some of these results are doubtful; see the notes after them.", "structure": {"cell": {"a": 11.186, "b": 6.862, "c": 5.602, "beta": 101.32}, "sites": [["Rb", "4i", 0.3306, 0, 0.6742], ["Tc", "2a", 0, 0, 0], ["Cl", "8j", 0.0947, 0.2448, 0.8056], ["F", "4i", 0.1399, 0, 0.2668]], "relaxed_in": "r²SCAN+rVV10", "starting_structure": "a calculated one from the Alexandria database"}, "values": {"electron_mass_mₑ": "over 50", "electron_masses_by_direction_mₑ": {"at 15° from a": "over 50", "along b": "over 50", "at 15° from the normal to the ab plane": "over 50"}, "electron_density_of_states_mass_mₑ": 20, "effective_density_of_conduction_states_at_300_K_per_cm3": 2.3e+21, "distance_to_the_next_conduction_band_of_its_spin_eV": 0.46, "hole_mass_mₑ": 6.3, "hole_masses_by_direction_mₑ": {"along a": 3.0, "along b": 7.7, "normal to the ab plane": "over 50"}, "hole_density_of_states_mass_mₑ": 9.5, "effective_density_of_valence_states_at_300_K_per_cm3": 7.4e+20, "distance_to_the_next_valence_band_of_its_spin_eV": 0.02}, "ground_state": {"method": "r²SCAN+rVV10", "program": "dft", "energy_above_hull_meV_per_atom": 45, "magnetic_order": "antiferromagnetic"}, "notes_on_the_results": {"notes": ["Electrons: 74 mₑ at 15° from a, 97 along b and 450 at 15° from the normal to the ab plane, with a harmonic mean of 110. Their density-of-states mass, with all bands and valleys, is 20.1 mₑ. At the edge's own wavevector, the next band of its spin lies 0.55 eV higher. Among the states within 0.1 eV of the edge, that vertical distance falls to about 0.46 eV.", "Holes: 2.96 mₑ along a, 7.72 along b and 78 normal to the ab plane, with a harmonic mean of 6.25. Their density-of-states mass, with all bands and valleys, is 9.51 mₑ. At the edge's own wavevector, the next band of its spin lies 0.12 eV lower. Among the states within 0.1 eV of the edge, that vertical distance falls to about 0.02 eV.", "The magnetic cell is twice as large as the crystal's primitive cell. That folds the bands, so the next band can be the same one, brought from another wavevector."], "on_the_method": {"known_error": "We have no test on magnets or on bands as narrow as its electrons' and holes', whose masses depend strongly on the functional, and whose real carriers often hop as small polarons."}}, "run_times": {"this_property": ["r²SCAN+rVV10 single point with band energies, 5 runs (18 atoms, 126 k-points, spin-polarised): from 22 s (bands at 14 k-points) to 3.0 min (bands at 320 k-points) on 16 vCPUs (Intel Xeon), summing to 8.1 min.", "BoltzTraP2, band interpolation and Boltzmann transport (18 atoms, 10 bands, 348 irreducible k-points): 4 s on 4 vCPUs (AMD EPYC).", "Together these used 2.2 vCPU-hours."]}}